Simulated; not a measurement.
{"material": "amorphous C₈₀H₁₅B₅ at 1.950 g/cm³", "nominal_atomic_percent": {"B": 5.0, "C": 80.0, "H": 15.0}, "how_its_cells_were_made": "Learned potentials (NEPs) cooled 6 melts of about 110 atoms (starting temperature 4000 K) at 35 to 140 K/ps, at the stated density. Of several coolings of each, the amorphous one of lowest energy was annealed by the learned potential PET-MAD. The amorphous ones were 6 from NEP89. VASP, in r²SCAN+rVV10 without spin, then relaxed each glass's atoms at 0 K. Springs hindered gas molecules from forming while it was hot. The density is an input. So fast a quench leaves far more dangling bonds than a real film has, and the composition may really crystallise or unmix.", "cell": "Number 4 of 6. One cell's values scatter about the glass's.", "atoms_in_the_cell": {"B": 6, "C": 88, "H": 16}, "structure": {"method": "A learned potential's quench, last relaxed in r²SCAN+rVV10 by our DFT code.", "cubic_cell_side_angstrom": 9.896, "positions_angstrom": {"B": [[2.48, 6.78, 4.39], [3.99, 9.81, 6.16], [0.3, 4.76, 7.77], [9.49, 1.6, 0.44], [5.45, 2.3, 5.48], [4.46, 9.78, 9.34]], "C": [[2.44, 2.48, 4.72], [2.22, 8.75, 9.73], [4.74, 9.74, 0.99], [3.79, 3.83, 8.45], [2.58, 4.21, 7.9], [9.71, 4.58, 2.65], [3.9, 3.9, 9.84], [2.68, 3.54, 0.6], [6.1, 5.49, 4.33], [5.38, 0.04, 6.98], [1.7, 2.64, 0.08], [8.08, 1.31, 0.91], [8.21, 4.67, 2.39], [8.17, 8.6, 7.54], [3.93, 6.59, 4.66], [5.86, 6.53, 1.67], [4.4, 2.88, 6.36], [6.24, 5.77, 5.7], [6.34, 1.08, 3.55], [8.01, 5.62, 1.1], [6.15, 3.8, 8.01], [4.31, 0.15, 4.55], [1.39, 8.93, 1.91], [7.7, 2.27, 1.95], [2.08, 4.22, 1.71], [2.14, 8.21, 5.38], [2.99, 1.1, 6.85], [5.11, 4.47, 0.35], [0.43, 5.45, 3.53], [4.28, 7.15, 5.89], [2.94, 2.49, 6.17], [1.82, 6.27, 9.19], [5.59, 0.13, 8.34], [6.04, 0.13, 1.31], [7.8, 3.6, 1.47], [3.33, 8.22, 6.4], [2.7, 5.1, 2.6], [8.03, 9.67, 8.2], [0.96, 2.35, 4.66], [0.55, 0.67, 9.54], [3.05, 9.45, 8.68], [4.82, 3.52, 7.54], [1.25, 8.85, 3.27], [9.17, 8.27, 2.17], [5.09, 5.33, 1.52], [3.71, 9.4, 1.96], [3.62, 9.4, 3.5], [3.05, 8.2, 7.87], [8.16, 6.14, 7.07], [0.24, 8.63, 1.19], [4.76, 5.8, 3.84], [0.67, 9.04, 9.65], [6.27, 4.25, 9.36], [9.83, 8.46, 3.5], [5.4, 6.61, 6.47], [7.24, 2.17, 3.26], [0.48, 2.81, 0.81], [6.48, 9.84, 2.68], [0.76, 7.97, 5.71], [1.63, 5.1, 8.47], [2.54, 7.45, 8.95], [7.09, 8.71, 3.1], [8.06, 7.57, 6.71], [7.8, 7.86, 2.12], [2.38, 8.82, 4.07], [7.35, 5.23, 6.47], [6.89, 2.89, 5.63], [2.58, 0.86, 8.13], [4.14, 5.31, 2.61], [0.67, 3.88, 1.75], [0.72, 3.7, 6.65], [2.56, 9.03, 1.26], [5.31, 1.18, 4.45], [7.43, 4.39, 0.41], [1.8, 5.75, 3.54], [7.05, 0.5, 0.4], [1.64, 1.46, 9.1], [7.16, 3.34, 4.18], [2.07, 3.48, 6.84], [9.55, 8.12, 4.84], [7.2, 6.79, 1.46], [7.16, 4.61, 3.65], [9.18, 5.8, 7.97], [6.92, 0.22, 8.91], [7.14, 8.35, 4.51], [8.19, 7.96, 5.28], [7.23, 3.79, 6.88], [0.15, 2.94, 5.58]], "H": [[0.58, 7.58, 6.7], [9.4, 6.59, 8.68], [5.66, 6.79, 7.51], [7.51, 1.99, 5.72], [6.3, 0.11, 6.39], [5.32, 7.33, 2.17], [1.04, 6.47, 0.03], [8.16, 3.44, 7.3], [9.0, 5.87, 0.72], [6.17, 8.37, 4.99], [8.99, 2.9, 5.43], [0.52, 1.86, 3.8], [9.69, 5.92, 4.27], [0.22, 8.49, 8.83], [2.92, 1.74, 4.09], [2.7, 3.46, 4.29]]}}, "density": {"method": "It's an input.", "g_per_cm3": 1.95}, "pressure": {"method": "The static pressure at that density, in r²SCAN+rVV10 by our DFT code.", "known_error": "It was within 1.5 GPa of VASP's in 19 films. It depends on the quench, and isn't a prediction of a deposited film's stress.", "gpa": 1.5}, "thermal_conductivity": {"method": "Calculated by the harmonic theory of Allen and Feldman, in r²SCAN+rVV10 without spin, by our plane-wave PAW DFT code. That relaxed the cell's atoms again at its volume, to 0.003 eV/Å, and found its force constants by perturbation theory, at 500 eV and the k-point (¼, ¼, ¼). They were interpolated to 4×4×4 wavevectors. The long-ranged forces of the Born charges are left out in this cell, where the filled and empty levels at that k-point, which may be a defect's, lie within 0.5 eV, and the levels there are smeared by 0.05 eV. A mode's diffusivity sums its couplings to the others by the heat flux, and we gave that sum's delta function a Gaussian's standard deviation of 2.6 meV, which is four spacings of the lower half of the modes. The modes have Bose–Einstein statistics, and the structure is frozen at every temperature. Anharmonicity, the long free paths of sound waves, any electrons' heat and a film's interfaces are left out.", "known_error": "It failed its check, and can read far too low. For 17 films of silicon nitride, silicon and carbon at room temperature, it gave a median 0.7 of the measured value, and 0.4 to 1.0 for eight in ten. It told them apart no better than one constant does. Hydrogenated silicon came out at a third of the measured value, and a bulk diamond-like carbon at under a tenth. Three carbon films read 0.8 to 1.5 at room temperature, and 0.4 to 0.9 at 100 K.", "at_300_k_w_per_m_k": 1.3, "along_x_y_and_z_at_300_k_w_per_m_k": [1.56, 0.973, 1.36], "by_temperature_w_per_m_k": {"100 K": 0.376, "150 K": 0.64, "200 K": 0.891, "250 K": 1.11, "300 K": 1.3, "400 K": 1.58, "500 K": 1.77, "600 K": 1.9}}, "run_times": ["r²SCAN+rVV10 relaxation, perturbation theory and Allen–Feldman sums in our DFT code (110 atoms): 396 s on 16 vCPUs (AMD EPYC)."]}